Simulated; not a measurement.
{"formula": "BaYbPBr", "space_group": "R3m", "property": "optical response and colour of a metal", "method": {"name": "r²SCAN+rVV10", "program": "dft", "known_error": "In our tests on 21 metals, its reflectance near 633 nm missed the measured one by 4 percentage points in the median, but by 19 to 28 in copper, TiN and AuAl₂, and in an earlier test by 38 in VN."}, "notes": ["The spectrum is that of independent particles, without local fields or spin–orbit coupling. The free electrons' damping isn't calculated, but taken as 0.1 eV. The transitions between bands are smeared by 0.1 eV, and their lifetimes, which would smooth peaks and dips, are left out.", "A reflectance is a flat surface's at normal incidence, and the colour is that of its mirror reflection in daylight. They and ε are means over polarisations. The film is free-standing and has that mean ε, and the sunlight is AM1.5G. The sphere is far smaller than the wavelength, and a value for a range is a mean over photon energy.", "These are the figures of the magnetic order that is given, and can change much with that order. The plasma energy and colour can be far off if the moments are false. Correlation, which makes the electrons of a narrow f band heavier, is left out, so the real plasma energies are probably lower. r²SCAN+rVV10 misplaces the f levels of Yb, so the transitions from or to them are unreliable.", "The lowest plasmon is taken as the first energy at which ε₁ rises through zero with an ε₂ under 2, or under 5 if that zero is sharp. The strongest peak of energy loss can lie far higher. Over 8 eV ε₁ often grazes zero, so the plasmon can be many eV wide, and another zero could have counted. Its energy hasn't been tested against measurement.", "The remaining notes are on the crystal's structure and ground state.", "r²SCAN binds trivalent Yb too weakly, by about 0.6 eV for each Yb atom beyond its usual error, and divalent YbCl₂ by 0.4, in our tests against measurement."], "caution": "The crystal's structure or ground state is in some doubt; see the notes after the results.", "structure": {"cell": {"a": 4.339, "c": 22.158}, "sites": [["Ba", "3a", 0, 0, 0], ["Yb", "3a", 0, 0, 0.4759], ["P", "3a", 0, 0, 0.7504], ["Br", "3a", 0, 0, 0.2287]], "relaxed_in": "r²SCAN+rVV10", "starting_structure": "a calculated one from the Open Quantum Materials Database"}, "values": {"unscreened_plasma_energy_of_free_electrons_eV": 1.12, "polarisation_of_plasmon_and_onset": "none, as they are those of the mean ε", "lowest_plasmon_eV": 11.99, "interband_onset_eV": null, "reflectance_percent": {"450 nm": 23, "550 nm": 22, "633 nm": 21, "650 nm": 20}, "permittivity_at_633_nm": {"ε1": 6.6, "ε2": 2.1}, "interband_ε2": {"0.5 eV": 9.2, "0.75 eV": 5.0, "1 eV": 3.6, "1.25 eV": 2.1, "1.5 eV": 1.6, "2 eV": 2.3, "3 eV": 4.1, "5 eV": 5.7}, "colour_CIELAB": {"L*": 53, "a*": 1, "b*": -2, "C*": 3}, "sunlight_absorbed_by_an_opaque_piece_percent": 79, "daylight_through_a_10_nm_film_percent": 70, "width_of_hyperbolic_range_eV": 0.0, "absorption_of_a_small_sphere_in_water_um2_per_um3": {"400 to 700 nm": 7.7, "700 to 1350 nm": 4.9}, "mean_interband_ε2_from_800_to_2500_nm": 3.8}, "ground_state": {"method": "r²SCAN+rVV10", "program": "dft", "energy_above_hull_meV_per_atom": 94, "magnetic_order": "ferromagnetic", "kind_of_order_is_decided_in_this_method": false}, "notes_on_the_results": {"notes": ["The mean ε₁ first rises through zero at 0.60 eV, but with an ε₂ of 7.5 that is too damped to count as a plasmon. The lowest zero that is sharp, or has little loss, is the plasmon at 11.99 eV.", "Up to 8 eV, the mean ε₂ of the transitions between bands has local peaks of 5.7 at 3.9 eV and 6.7 at 5.7 eV. It is already over 1 at 0.3 eV, the lowest energy that is looked at, so no onset is given. A clear window, in which it stays under 1 just above the plasmon, is looked for only where the plasmon lies under 5 eV.", "At 633 nm, depending on the polarisation, it reflects 22% across c and 19% along c, a contrast of 3 points.", "Between 0.5 and 5 eV, a small sphere of it in water absorbs with its most prominent peak at 4.20 eV, where its cross-section for each volume is 31 μm² per μm³ and ε is 1.5 + 5.5i for the polarisation that absorbs most. The sphere's plasmon needs ε₁ near −3.5 and a small ε₂.", "From 7.55 eV to 8 eV, the highest that is looked at, ε₁ is negative for one polarisation and positive for another. But to count as hyperbolic it has to be larger in size than ε₂ in both, and no such range is 0.05 eV wide. Within that stretch it comes nearest at 7.90 eV, where ε is −0.60 + 4.1i across c and 0.64 + 4.4i along c.", "The remaining notes are on the crystal's structure and ground state.", "The magnetic order is undecided, since no order with opposed spins was tried. DFT often gives a metal weak moments that the real one lacks, so this one's may not be real.", "r²SCAN puts ytterbium's filled 4f states too high, which often closes a gap, and then makes its magnetic order unreliable. In that functional the crystal's electrons nearly fill whole bands, so the real one may well be a semiconductor.", "Spin–orbit coupling takes the ground state's density of states at the Fermi level from 0.79 to 0.35 per eV per atom. So large a change may come from a sharp peak, and is then unreliable.", "Its moment on Yb probably comes from its 4f states lying too high, since divalent Yb has none."]}, "run_times": {"this_property": ["r²SCAN+rVV10 single point with independent-particle optics (4 atoms, 2,025 k-points, 44 empty bands, k·p interpolation between the k-points, spin-polarised): 21 min on 16 vCPUs (Intel Xeon)."]}}